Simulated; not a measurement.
{"formula": "Ge2SiS6", "space_group": "Ibam", "property": "effective masses", "method": {"name": "r²SCAN without spin–orbit coupling or phonons, as the bare bands' conductivity masses, averaged over each edge's carriers at 300 K", "program": "The DFT code and BoltzTraP2 26.3.1", "known_error": "In our tests against HSE06 with spin–orbit coupling, r²SCAN's mean masses were 8% off for the electrons of 12 semiconductors and 13% off for the holes of nine, which were mostly too light."}, "notes": ["A carrier's mass is the harmonic mean over directions.", "The distance to the next band is the least at one k-point, among the states within 0.1 eV of the edge.", "Coordinates of k are in the reciprocal axes of the conventional cell.", "The remaining notes are on the crystal's structure and ground state.", "The gap in r²SCAN is typically 20 to 30% too narrow, by our tests."], "values": {"electron_mass_mₑ": 0.77, "electron_masses_by_direction_mₑ": {"along c": 0.46, "along a": 0.69, "along b": 3.6}, "electron_density_of_states_mass_mₑ": 1.7, "effective_density_of_conduction_states_at_300_K_per_cm3": 5.7e+19, "conduction_bottom_at": "near k = (0.31, 0, 0)", "distance_to_the_next_conduction_band_eV": 0.13, "hole_mass_mₑ": 1.6, "hole_masses_by_direction_mₑ": {"along c": 0.92, "along a": 2.1, "along b": 4.0}, "hole_density_of_states_mass_mₑ": 2.0, "effective_density_of_valence_states_at_300_K_per_cm3": 6.9e+19, "valence_top_at": "zone-boundary point k = (0, 1, 0)", "distance_to_the_next_valence_band_eV": 0.25}, "structure": {"cell": {"a": 5.983, "b": 12.7, "c": 11.409}, "sites": [["Ge", "8j", 0.0898, 0.1688, 0], ["Si", "4a", 0, 0, 0.25], ["S", "8j", 0.2175, 0.3344, 0], ["S", "16k", 0.2416, 0.0902, 0.1565]], "relaxed_in": "r²SCAN", "starting_structure": "a calculated one from the Alexandria database"}, "ground_state": {"method": "r²SCAN", "program": "dft", "energy_above_hull_meV_per_atom": 52, "magnetic_order": "none"}, "notes_on_the_results": {"notes": ["The remaining notes are on the crystal's structure and ground state.", "The crystal's relaxation began in space group C2/c with 18 atoms in the primitive cell, and ended within 0.03 Å of the higher symmetry of space group Ibam."]}, "run_times": {"this_property": ["r²SCAN single point with band energies, 6 runs (18 atoms, 24 k-points): from 7 s (bands at 46 k-points) to 49 s (bands at 320 k-points) on 16 vCPUs, summing to 2.2 min.", "BoltzTraP2, band interpolation and Boltzmann transport (18 atoms, 4 bands, 604 irreducible k-points): 19 s on 4 vCPUs (AMD EPYC).", "Together these used 37 vCPU-minutes."]}}